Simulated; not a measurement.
{"property": "XPS core-level shifts at a defect", "host": "germanium", "formula": "Ge", "space_group": "Fd-3m", "defect": "Al on a site of Ge next to Bi on a site of Ge", "symbol": "Al_Ge–Bi_Ge(0)", "charge": 0, "series": ["Core-level shifts of Bi in germanium", "Core-level shifts of Al in germanium", "Core-level shifts of the host's atoms around a guest on a site of Ge next to Bi on a site of Ge in germanium"], "method": "Every value is calculated by DFT, and not measured, in the plane-wave PAW program VASP 6.6.1. The cell has 216 sites, on the measured lattice (at 298 K, doi:10.1107/S0021889875010965), with one mean-value k-point, a cutoff of 410 eV, a finer grid for the density than usual and the PAW files Al_GW, Bi_d and Ge_GW. The Ge that gets a hole has Ge_d_GW instead, whose d shell is in the valence, both with the hole and without, but not in the relaxation or the table of atoms. The start is the lowest state of this charge in an earlier search of many sites, shapes and spins, in r²SCAN and HSE06. Its relaxation is in the meta-GGA r²SCAN, as a closed shell. That state's bonds, charges and core levels are used to choose at most three atoms, within 5.5 Å of the defect. On that structure, r²SCAN, the screened hybrid HSE06 and the GGA PBEsol give each one's binding energy as the difference of two total energies (ΔSCF), without and with a whole core hole. Its electron leaves the cell, the valence electrons relax, and the atoms and the other core electrons are held. The hole has no spin, and there is no spin–orbit coupling. Such an energy holds a constant of the PAW file, so only its shift is given, from a reference in the same supercell. Our own code aligns each cell with the perfect one by its far atoms' core levels, and takes out the potential of a charged defect's images, as Kumagai and Oba's point charges (Phys. Rev. B 89, 195205) in the crystal's calculated static permittivity. Bader charges are from critic2, with the smooth valence density summed in the whole density's basins, so they can differ from all-electron ones. The warm-ups start from neutral atoms' density, which in a charged cell draws a harmless warning from VASP's mixer (BRMIX).", "definitions": "A positive shift is to a higher binding energy. It's that between two peaks of one sample, with one Fermi level, in the limit of few defects. A defect that moves the Fermi level also moves all the peaks together, which isn't counted. A charged defect's own potential is counted, with no screening by free carriers or by a nearby defect of the other sign. The initial-state part is from the Kohn–Sham core level in the ground state, and the screening part is the rest, which is negative where the electrons screen the hole better than at the reference. The final state is the one that an SCF with a closed shell reached, and there are no satellites, widths or intensities. Few atoms lie beside a dilute defect, so a shift doesn't show that its peak could be seen. A small v is a vacancy.", "lab_check": "This method missed its lab check, whose mark was a mean miss of 25%. On 36 shifts of a host's atom with one or two known bonds changed, r²SCAN's mean miss was 0.63 eV, or 56% of the measured shifts' mean size (59% in HSE06 and 52% in PBEsol). Of the 34 that were measured at 0.3 eV or more, it gave 33 the right sign and 1 almost no shift, but it gave the smaller shift of Si–H in silicon the wrong sign. All are lines of O, C, Si, Ge or As, so no metal's line was checked, and none was measured at a lone defect in a bulk crystal. They are of the same bond at a surface, at an interface or in a film, where its strain, screening and charge differ. Our shift was too large in 13 of the 14 where our defect was charged (mostly O–H), and too small in 15 of the 22 where it was neutral. On 6 shifts between two forms of a guest, mostly in heavily doped or implanted samples, r²SCAN's mean miss was 2.55 eV (89%), with every sign right. Most of that miss is from two shifts in SiO₂ between forms of opposite charge, which it made about 2.5 times too large.", "known_error": "In our tests in r²SCAN, a cell about twice as large moved 35 shifts at 16 charged defects by a mean 0.02 eV (1.5% of their mean size) and at most 0.08, and 12 shifts at 6 neutral ones by a mean 0.04 eV (6%) and at most 0.15, at a deep defect in silicon. A cutoff of 600 eV with harder PAW files for the light elements moved 20 shifts by a mean 0.01 eV (0.7%). Like atoms' core levels in the perfect cells differ by up to 0.04 eV, and mostly by under 0.01, so a shift of under 0.1 eV means little. Searching 61 defects again, with three times the random moves, found a lower state at 7 of their 183 stable charges (4%).", "notes": ["With one k-point, atoms that should be alike beside a deep defect in silicon can differ in their places and shifts, and the most shifted of them is the one given. This host's narrow gap probably gives it the same error.", "Bi's PAW file holds its 5s and 5p shells frozen. It wasn't tested, but in our tests on gas molecules such files made W's and Pt's 4f shifts 31 and 4% larger than all-electron ΔSCF's in PySCF.", "In our tests on a few gas molecules, the frozen core of this PAW file for Al put two Al 2p shifts a mean 0.15 eV (12%) off all-electron ΔSCF's in PySCF."], "lines": [{"line": "Bi 4f", "atom": "Bi1", "which": "the defect's own Bi", "neighbours_in_r²SCAN": "1 Al at 2.68 Å and 3 Ge at 2.68 Å", "Bader_charge_in_r²SCAN_e": -0.28, "against": "the line of Bi_Ge(+1) in the same crystal", "shift_eV": {"r²SCAN": -0.44, "HSE06": -0.45, "PBEsol": -0.4}, "agreement_between_methods": "The three methods agree on the sign. They span 0.05 eV, or 12% of their mean size.", "parts_in_r²SCAN_eV": {"initial_state": -0.46, "screening": 0.02}, "alignment_and_images_included_in_r²SCAN_eV": -0.15, "reference_sites_in_r²SCAN": [{"neighbours": "4 Ge at 2.68 to 2.69 Å", "Bader_charge_e": 0.04}]}, {"line": "Al 2p", "atom": "Al2", "which": "the defect's own Al", "neighbours_in_r²SCAN": "3 Ge at 2.42 Å and 1 Bi at 2.68 Å", "Bader_charge_in_r²SCAN_e": 1.8, "against": "the line of Al_Ge(-1) in the same crystal", "shift_eV": {"r²SCAN": 0.46, "HSE06": 0.47, "PBEsol": 0.42}, "agreement_between_methods": "The three methods agree on the sign. They span 0.05 eV, or 11% of their mean size.", "parts_in_r²SCAN_eV": {"initial_state": 0.48, "screening": -0.02}, "alignment_and_images_included_in_r²SCAN_eV": 0.19, "reference_sites_in_r²SCAN": [{"neighbours": "4 Ge at 2.44 to 2.45 Å", "Bader_charge_e": 1.84}]}, {"line": "Ge 2p", "atom": "Ge4", "which": "the Ge whose bonds the defect changes most, or one of several such, which is on or near a site of its own, 2.4 Å from the nearest part of the defect", "neighbours_in_r²SCAN": "1 Al at 2.42 Å and 3 Ge at 2.44 Å", "Bader_charge_in_r²SCAN_e": -0.51, "against": "the line of Ge in the perfect crystal", "shift_eV": {"r²SCAN": -0.37, "HSE06": -0.37, "PBEsol": -0.33}, "agreement_between_methods": "The three methods agree on the sign. They span 0.04 eV, or 11% of their mean size.", "parts_in_r²SCAN_eV": {"initial_state": -0.35, "screening": -0.02}, "alignment_and_images_included_in_r²SCAN_eV": 0.05, "reference_sites_in_r²SCAN": [{"neighbours": "4 Ge at 2.45 Å", "Bader_charge_e": 0.0}]}], "structure_in_r²SCAN": {"shape": "One Bi lies on a 4-fold site of Ge, with 1 Al at 2.68 Å and 3 Ge at 2.68 Å. One Al lies on a 4-fold site of Ge, with 3 Ge at 2.42 Å and 1 Bi at 2.68 Å. Those two atoms are 2.68 Å apart.", "largest_force_eV_per_Å": 0.02, "triplet_above_the_closed_shell_at_this_structure_and_k_point_eV": 0.67, "references": {"Al_Ge(-1)": "One Al lies on a 4-fold site of Ge, with 4 Ge at 2.44 to 2.45 Å.", "Bi_Ge(+1)": "One Bi lies on a 4-fold site of Ge, with 4 Ge at 2.68 to 2.69 Å."}, "primitive_cell_Å": ["0.0000 2.8289 -2.8289", "-2.8285 -2.8288 0.0000", "0.0000 2.8289 2.8289"], "supercell_matrix": [[3, 6, 3], [3, 0, 3], [3, 0, -3]], "nearest_image_Å": 17}, "run_times": ["r²SCAN relaxation in VASP, with core levels and a triplet's single point, 3 runs (216 atoms): 1,053 to 1,741 s each on 16 vCPUs (AMD EPYC).", "r²SCAN relaxation of the perfect cell in VASP, with core levels (216 atoms): 403 s on 16 vCPUs (AMD EPYC).", "r²SCAN single point in VASP, and its Bader charges in critic2, 4 runs (216 atoms): 846 to 1,126 s each on 16 vCPUs (AMD EPYC, Intel Xeon).", "r²SCAN single points without a core hole and with each, in VASP, from a semilocal warm-up, 5 runs (216 atoms): 749 to 1,184 s each on 16 vCPUs (AMD EPYC, Intel Xeon).", "HSE06 single point without a core hole, in VASP, from a semilocal warm-up, 6 runs (216 atoms): 1,335 to 2,923 s each on 16 vCPUs (AMD EPYC, Intel Xeon).", "HSE06 single point with a core hole, in VASP, from a semilocal warm-up, 6 runs (216 atoms): 1,995 to 2,609 s each on 16 vCPUs (AMD EPYC, Intel Xeon).", "PBEsol single points without a core hole and with each, in VASP, from a semilocal warm-up, 5 runs (216 atoms): 379 to 855 s each on 16 vCPUs (AMD EPYC).", "PBEsol single point without a core hole, in VASP, from a semilocal warm-up (216 atoms): 180 s on 16 vCPUs (AMD EPYC)."]}